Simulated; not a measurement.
{"formula": "SiC", "crystal": "4H-SiC", "space_group": "P6_3mc", "property": "how much a point defect lowers the lattice thermal conductivity", "of": {"defect": "In on C's site", "site": "2b (0.3333, 0.6667, 0.4381)", "charge": -1, "unpaired_electrons": 0, "guest's_distance_from_that_site_in_r²SCAN_Å": 0.01, "masses_amu": {"In": 114.8, "C": 12.0}, "1e20_per_cm3_as_percent_of_the_atoms": 0.1}, "series": ["Defects on C's site in 4H-SiC, at a charge of −1, as scatterers of heat", "In on C's site in 4H-SiC, at each charge, as a scatterer of heat", "In on C's site in different crystals, at a charge of −1, as a scatterer of heat"], "method": {"programs": "VASP 6.6.1 for the forces, phono3py 4.13 for three-phonon scattering and the Boltzmann equation, FourPhonon 1.3 for four-phonon scattering, and our own scripts for the sum over the three lowest branches, isotope scattering (by Tamura's formula), relaxations, force constants and T-matrix", "steps": ["The defect's spin and starting structure were taken from a separate search of ours in VASP, among several structures. By that search's energies in r²SCAN, set against HSE06's band edges, this is its stable charge for Fermi levels from 2.22 to 3.14 eV above the valence-band top, in a gap of 3.14 eV.", "It was relaxed in r²SCAN in supercells of 72 and 256 sites, and from r²SCAN's structure in HSE06 and in PBEsol in 72, each at that method's own lattice constants, in a uniform background charge. Since one k-point can distort a defect in the small supercell, r²SCAN relaxed it there with 3 symmetric ones, and the force that one alone then leaves was taken out of the other two methods' relaxations. Its distances and stretching constants are given for the large supercell in r²SCAN, and for the small one in the other two.", "In each of those, force constants were calculated for the guest and its first neighbours, and for any far-moved or spin-bearing atoms and their neighbours, by moves of ±0.02 Å, with symmetry used for equivalent atoms. HSE06 and PBEsol take the change from the small supercell to the large one from r²SCAN. Further out, to about 8 Å, the change in the force constants comes from the defect's strain and the pure crystal's third-order constants.", "Each phonon's rate of scattering is the T-matrix's, which holds to all orders for one defect in an endless crystal (after Mingo and others, 2010). It's averaged over the defect's orientations, multiplied by the concentration, and added to the phonon's other rates. A rate that is given for a frequency is a weighted mean over the phonons within about 12% of it, each scaled to it as the fourth power (or within about 20% and as the square, for the pure crystal's). So near a sharp resonance it can be far from the rate at that very frequency. Mass and bonds interfere, so their separate parts don't add up to the whole. A resonance here is a frequency at which one scattering channel's phase shift rises through an odd multiple of π/2, where that channel scatters as strongly as it can. It may be sharp or very broad, and is counted only if the shift goes on by at least 0.1π before it falls back. The shifts are found with the crystal's spectrum smoothed over about 0.2% of its highest frequency, so a resonance that needs a sharper feature of that spectrum, such as a flat band's edge, isn't counted. In 200 tests on coarser grids of frequencies and wavevectors, 96% gave the same result within 3%. In the others the lowest resonance moved by up to 60%, or was found on only one grid.", "The pure crystal was relaxed in each method, at 0 K and with no thermal expansion. HSE06's was relaxed in r²SCAN with the hybrid's change in the forces and stress added, as found in a supercell of 72 atoms.", "Its harmonic force constants come from moving each atom by ±0.02 Å, in r²SCAN in a supercell of 256 atoms. HSE06's and PBEsol's are those, plus the method's own difference from r²SCAN in 72 atoms. Each supercell has one k-point, away from Γ, and a cutoff of 420 eV. The dipoles' long-range part has VASP's Born charges in PBEsol, and the electronic permittivity in r²SCAN from our DFT code. It's multiplied by 1.02 in HSE06 and 0.92 in PBEsol, as fitted to their distant force constants.", "Its third- and fourth-order constants were fitted to the forces in small, randomly shaken supercells, in r²SCAN and in PBEsol. HSE06 has no fit of its own. It takes r²SCAN's, with the third order multiplied by 1.03, the ratio of the two methods' cubic forces in one shaken supercell.", "The conductivity is the lattice's alone, with three-phonon, four-phonon and natural isotope scattering, and is a mean over directions unless one is named. Relaxation times were summed over a mesh of 3,703 wavevectors, except in the three lowest branches, which our own script summed over 6,000 distinct ones that crowd towards Γ. There the three- and four-phonon rates are interpolated, with the three-phonon ones near Γ calculated on meshes two and four times as fine. For longer waves than were calculated, both are taken to fall as the square of the frequency. What the full solution of the Boltzmann equation adds to the relaxation times' result was taken from a mesh of 1,125 wavevectors, and the tunnelling between branches was added."], "known_error": "This method missed our pass mark against measurements at 300 K. For 11 impurities that give few free carriers, r²SCAN's added thermal resistivity is typically off by a factor of 1.6, either way, where the mark was 1.5. The worst three are off by 2.5 to 3, and the conductivity itself typically by 22%. Of 21 pairs of their samples that differ clearly, 15 are in the right order. A twelfth impurity gave no result. It's much worse for dopants that give free carriers. For five in Si, 3C-SiC and GaN, the measured added resistivity is typically four times r²SCAN's, and can be far more, probably because the carriers' own scattering is left out. So these values aren't those of a crystal with that many free carriers. The change in the force constants is cut off beyond the nearest atoms, in every method alike. Against r²SCAN's own forces for a frozen sound wave, on ten dopants, that put the bonds' part of the scattering off by about 10% in the middle of the acoustic band, and by a typical factor of 1.5 (2.7 at worst) at the lowest frequencies tested, either way. Against published calculations of 12 defects, r²SCAN's added resistivity is within 40% for nine. For three shallow dopants it's about two to four times smaller than theirs, which we haven't explained."}, "results": {"r²SCAN": {"mean_conductivity_at_300_K_without_free_carriers_W_per_m_K": {"pure": 412, "1e17 per cm³": 407, "1e18 per cm³": 378, "1e19 per cm³": 286, "1e20 per cm³": 129, "1e21 per cm³": 37.5}, "defects_per_cm3_that_lower_it_by": {"a tenth": 1.3e+18, "half": 3.3e+19}, "with_1e20_defects_per_cm3": {"fall_at_300_K_percent": 69, "added_thermal_resistivity_at_300_K_m_K_per_kW": 5.3, "conductivity_at_300_K_with_part_of_the_scattering_W_per_m_K": {"the change of mass alone": 148, "the change of the bonds alone": 224}, "other_conductivities_W_per_m_K": {"across c, at 300 K": {"pure": 438, "with_defects": 132}, "along c, at 300 K": {"pure": 360, "with_defects": 123}, "at 200 K": {"pure": 898, "with_defects": 186}, "at 400 K": {"pure": 260, "with_defects": 103}, "at 600 K": {"pure": 150, "with_defects": 75.6}, "with boundaries that limit free paths to 20 nm, at 300 K": {"pure": 32.1, "with_defects": 23.2}, "with boundaries that limit free paths to 100 nm, at 300 K": {"pure": 93.8, "with_defects": 46.5}, "with boundaries that limit free paths to 1000 nm, at 300 K": {"pure": 233, "with_defects": 72.9}}, "below_which_half_of_the_heat_is_carried_by_relaxation_times_at_300_K": {"frequency_THz": {"pure": 5.1}, "free_path_nm": {"pure": 700}}, "mean_scattering_rates_of_phonons_at_300_K_per_ns": {"2 THz": {"by_the_defects": 2.3, "by_their_mass_alone": 1.2, "by_their_bonds_alone": 0.22, "in_the_pure_crystal": 1.9}, "3 THz": {"by_the_defects": 49, "by_their_mass_alone": 9.6, "by_their_bonds_alone": 1.1, "in_the_pure_crystal": 6.6}, "4 THz": {"by_the_defects": 660, "by_their_mass_alone": 67, "by_their_bonds_alone": 4.0, "in_the_pure_crystal": 6.6}, "6 THz": {"by_the_defects": 58, "by_their_mass_alone": 330, "by_their_bonds_alone": 46, "in_the_pure_crystal": 22}, "8 THz": {"by_the_defects": 150, "by_their_mass_alone": 81, "by_their_bonds_alone": 210, "in_the_pure_crystal": 30}, "12 THz": {"by_the_defects": 140, "by_their_mass_alone": 75, "by_their_bonds_alone": 130, "in_the_pure_crystal": 100}}}, "lowest_resonance": {"frequency_THz": 3.8}, "the_guest's_neighbours": [{"to": "3 Si", "distance_Å": 2.25, "stretching_constant_eV_per_Å2": 17.3}, {"to": "1 Si", "distance_Å": 2.27, "stretching_constant_eV_per_Å2": 15.6}], "C's_neighbours_in_the_pure_crystal": [{"to": "3 Si", "distance_Å": 1.88, "stretching_constant_eV_per_Å2": 10.3}, {"to": "1 Si", "distance_Å": 1.89, "stretching_constant_eV_per_Å2": 9.6}], "principal_stiffnesses_against_moving_that_atom_alone_eV_per_Å2": {"In": [24.3, 26.1, 26.1], "C in the pure crystal": [25.0, 25.5, 25.5]}}, "HSE06": {"mean_conductivity_at_300_K_without_free_carriers_W_per_m_K": {"pure": 454, "1e17 per cm³": 447, "1e18 per cm³": 414, "1e19 per cm³": 307, "1e20 per cm³": 134, "1e21 per cm³": 38.5}, "defects_per_cm3_that_lower_it_by": {"a tenth": 1.2e+18, "half": 2.9e+19}, "with_1e20_defects_per_cm3": {"fall_at_300_K_percent": 71, "added_thermal_resistivity_at_300_K_m_K_per_kW": 5.3, "conductivity_at_300_K_with_part_of_the_scattering_W_per_m_K": {"the change of mass alone": 155, "the change of the bonds alone": 232}, "other_conductivities_W_per_m_K": {"across c, at 300 K": {"pure": 482, "with_defects": 137}, "along c, at 300 K": {"pure": 396, "with_defects": 127}, "at 200 K": {"pure": 973, "with_defects": 189}, "at 400 K": {"pure": 287, "with_defects": 107}, "at 600 K": {"pure": 165, "with_defects": 79.8}, "with boundaries that limit free paths to 20 nm, at 300 K": {"pure": 33.0, "with_defects": 23.7}, "with boundaries that limit free paths to 100 nm, at 300 K": {"pure": 98.2, "with_defects": 47.7}, "with boundaries that limit free paths to 1000 nm, at 300 K": {"pure": 251, "with_defects": 74.8}}, "below_which_half_of_the_heat_is_carried_by_relaxation_times_at_300_K": {"frequency_THz": {"pure": 5.1}, "free_path_nm": {"pure": 820}}, "mean_scattering_rates_of_phonons_at_300_K_per_ns": {"2 THz": {"by_the_defects": 2.4, "by_their_mass_alone": 1.2, "by_their_bonds_alone": 0.24, "in_the_pure_crystal": 1.8}, "3 THz": {"by_the_defects": 58, "by_their_mass_alone": 9.6, "by_their_bonds_alone": 1.3, "in_the_pure_crystal": 6.0}, "4 THz": {"by_the_defects": 570, "by_their_mass_alone": 66, "by_their_bonds_alone": 4.6, "in_the_pure_crystal": 5.9}, "6 THz": {"by_the_defects": 59, "by_their_mass_alone": 320, "by_their_bonds_alone": 59, "in_the_pure_crystal": 20}, "8 THz": {"by_the_defects": 160, "by_their_mass_alone": 81, "by_their_bonds_alone": 200, "in_the_pure_crystal": 30}, "12 THz": {"by_the_defects": 140, "by_their_mass_alone": 74, "by_their_bonds_alone": 130, "in_the_pure_crystal": 91}}}, "lowest_resonance": {"frequency_THz": 3.7}, "the_guest's_neighbours": [{"to": "3 Si", "distance_Å": 2.24, "stretching_constant_eV_per_Å2": 17.9}, {"to": "1 Si", "distance_Å": 2.26, "stretching_constant_eV_per_Å2": 16.3}], "C's_neighbours_in_the_pure_crystal": [{"to": "3 Si", "distance_Å": 1.88, "stretching_constant_eV_per_Å2": 10.8}, {"to": "1 Si", "distance_Å": 1.89, "stretching_constant_eV_per_Å2": 10.1}], "principal_stiffnesses_against_moving_that_atom_alone_eV_per_Å2": {"In": [24.3, 25.9, 25.9], "C in the pure crystal": [25.8, 26.3, 26.3]}}, "PBEsol": {"mean_conductivity_at_300_K_without_free_carriers_W_per_m_K": {"pure": 415, "1e17 per cm³": 409, "1e18 per cm³": 381, "1e19 per cm³": 285, "1e20 per cm³": 124, "1e21 per cm³": 35.8}, "defects_per_cm3_that_lower_it_by": {"a tenth": 1.4e+18, "half": 3e+19}, "with_1e20_defects_per_cm3": {"fall_at_300_K_percent": 70, "added_thermal_resistivity_at_300_K_m_K_per_kW": 5.6, "conductivity_at_300_K_with_part_of_the_scattering_W_per_m_K": {"the change of mass alone": 143, "the change of the bonds alone": 208}, "other_conductivities_W_per_m_K": {"across c, at 300 K": {"pure": 440, "with_defects": 128}, "along c, at 300 K": {"pure": 363, "with_defects": 118}, "at 200 K": {"pure": 888, "with_defects": 175}, "at 400 K": {"pure": 262, "with_defects": 99.9}, "at 600 K": {"pure": 151, "with_defects": 74.1}, "with boundaries that limit free paths to 20 nm, at 300 K": {"pure": 31.6, "with_defects": 22.8}, "with boundaries that limit free paths to 100 nm, at 300 K": {"pure": 92.0, "with_defects": 45.6}, "with boundaries that limit free paths to 1000 nm, at 300 K": {"pure": 230, "with_defects": 71.5}}, "below_which_half_of_the_heat_is_carried_by_relaxation_times_at_300_K": {"frequency_THz": {"pure": 4.9}, "free_path_nm": {"pure": 850}}, "mean_scattering_rates_of_phonons_at_300_K_per_ns": {"2 THz": {"by_the_defects": 3.3, "by_their_mass_alone": 1.5, "by_their_bonds_alone": 0.29, "in_the_pure_crystal": 2.2}, "3 THz": {"by_the_defects": 220, "by_their_mass_alone": 12, "by_their_bonds_alone": 1.6, "in_the_pure_crystal": 6.0}, "4 THz": {"by_the_defects": 160, "by_their_mass_alone": 95, "by_their_bonds_alone": 6.0, "in_the_pure_crystal": 5.8}, "6 THz": {"by_the_defects": 58, "by_their_mass_alone": 230, "by_their_bonds_alone": 170, "in_the_pure_crystal": 23}, "8 THz": {"by_the_defects": 160, "by_their_mass_alone": 71, "by_their_bonds_alone": 180, "in_the_pure_crystal": 35}, "12 THz": {"by_the_defects": 140, "by_their_mass_alone": 82, "by_their_bonds_alone": 130, "in_the_pure_crystal": 100}}}, "lowest_resonance": {"frequency_THz": 3.4}, "the_guest's_neighbours": [{"to": "3 Si", "distance_Å": 2.26, "stretching_constant_eV_per_Å2": 15.9}, {"to": "1 Si", "distance_Å": 2.28, "stretching_constant_eV_per_Å2": 14.6}], "C's_neighbours_in_the_pure_crystal": [{"to": "3 Si", "distance_Å": 1.88, "stretching_constant_eV_per_Å2": 10.4}, {"to": "1 Si", "distance_Å": 1.9, "stretching_constant_eV_per_Å2": 9.7}], "principal_stiffnesses_against_moving_that_atom_alone_eV_per_Å2": {"In": [21.5, 23.1, 23.1], "C in the pure crystal": [23.9, 24.5, 24.5]}}}, "agreement": "At 300 K, 1e20 of these defects per cm³ lower the mean conductivity by 69% in r²SCAN, 71% in HSE06 and 70% in PBEsol. So the methods agree closely on the added resistivity, whose largest value is 1.07 times the smallest. Beside that of the C that it replaces, the guest's mean stiffness is the same in r²SCAN, 3% lower in HSE06 and 7% lower in PBEsol. In every method the change of mass alone scatters more than that of the bonds. The lowest resonance is at 3.8 THz in r²SCAN, 3.7 THz in HSE06 and 3.4 THz in PBEsol.", "structure": {"host": {"cell_in_Å": {"r²SCAN": {"a": 3.076, "c": 10.071}, "HSE06": {"a": 3.069, "c": 10.048}, "PBEsol": {"a": 3.079, "c": 10.08}}, "sites_in_r²SCAN": [["Si", "2a", 0.0, 0.0, 0.0], ["Si", "2b", 0.3333, 0.6667, 0.25], ["C", "2a", 0.0, 0.0, 0.1874], ["C", "2b", 0.3333, 0.6667, 0.4381]], "starting_structure": "a calculated one from the Alexandria database"}, "the_guest's_place_in_r²SCAN_as_fractions_of_the_cell": [0.333, 0.666, 0.437], "nearby_atoms_in_r²SCAN_in_Å_from_the_guest_with_x_along_a_and_y_in_the_plane_of_a_and_b": [["In", 0.0, 0.0, 0.0], ["Si", 0.0, -2.12, 0.77], ["Si", -1.83, 1.06, 0.77], ["Si", 1.83, 1.06, 0.77], ["Si", 0.0, 0.0, -2.27], ["C", -1.59, 2.75, 0.0], ["C", 1.59, -2.75, 0.0], ["C", -3.18, 0.01, 0.0], ["C", -1.58, -2.76, 0.0], ["C", 3.19, 0.01, 0.0], ["C", 1.6, 2.76, 0.0], ["C", 0.0, -1.84, -2.63], ["C", 0.0, -1.84, 2.63], ["C", -1.59, 0.92, -2.63], ["C", -1.59, 0.92, 2.63], ["C", 1.6, 0.92, -2.63], ["C", 1.59, 0.92, 2.63]]}, "notes": {"on all the methods": ["These values are for this defect alone, spread at random, with no clusters or precipitates. The higher concentrations may be far more than the crystal can dissolve.", "A charged defect comes with free carriers or with other defects that balance its charge, and their own scattering is left out, as is any heat that carriers conduct. For a shallow dopant, the free carriers can scatter more than the dopant does.", "The charge's pull on the ions is included only within the supercell. In 16 tests in r²SCAN, carrying it on to 11 Å by Coulomb's law typically raised the added resistivity by about 10% (from −4 to +21%), so it's probably a little low here, unless other charges screen that pull. The rates at the lowest frequencies typically rose by half, and at most nearly threefold, while some others fell. In 56 more tests it moved the lowest resonance by over 10% in about a tenth, and at most by a factor of two.", "Spin–orbit coupling is left out.", "In r²SCAN, the added resistivity at 1e20 per cm³ changes by 4.4% without the finest mesh of wavevectors, by relaxation times.", "In the small supercell, one k-point leaves a force of up to 0.22 eV/Å in r²SCAN on the structure that was relaxed with several. So the defect feels its periodic images strongly there, and the other methods' differences from r²SCAN are less sure.", "The pure crystal's own force constants and scattering rates were calculated once beforehand, in 392 core-hours, which the runs below leave out.", "VASP prints its BRMIX warning once in a charged cell's first, rough run, since that starts from neutral atoms' density. That one is harmless."]}, "run_times": ["r²SCAN relaxation in VASP, 2 runs (72 to 256 atoms): 295 to 1,032 s each on 32 vCPUs (Intel Xeon).", "r²SCAN relaxation in VASP (72 atoms): 100 s on 16 vCPUs (AMD EPYC).", "r²SCAN force constants in VASP (72 atoms): 946 s on 16 vCPUs (Intel Xeon).", "the change in the force constants, and the supercell's stability, 4 runs: 2 s each on 4 vCPUs (AMD EPYC).", "r²SCAN force constants in VASP, 6 runs (256 atoms): 1,740 to 2,819 s each on 32 vCPUs (AMD EPYC, Intel Xeon).", "the T-matrix, and the Boltzmann equation in phono3py, 3 runs: 359 to 384 s each on 16 vCPUs (AMD EPYC).", "the scattering's phase shifts, for any resonances, 3 runs: 77 to 85 s each on 16 vCPUs (AMD EPYC).", "HSE06 relaxation in VASP (72 atoms): 198 s on 16 vCPUs (Intel Xeon).", "HSE06 force constants in VASP, 2 runs (72 atoms): 596 to 1,904 s each on 16 vCPUs (AMD EPYC, Intel Xeon).", "PBEsol relaxation in VASP (72 atoms): 118 s on 16 vCPUs (AMD EPYC).", "PBEsol force constants in VASP (72 atoms): 438 s on 16 vCPUs (Intel Xeon)."]}